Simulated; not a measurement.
{"formula": "Y2Au2Sn", "space_group": "P4/mbm", "property": "orbital make-up of the electronic states", "method": {"name": "r²SCAN, with Löwdin's projections of the states", "program": "our DFT code", "known_error": "In our tests on 61 crystals, our DFT code and VASP agreed within 0.05 eV on a centre and 1 point on a share nine times in ten, but another choice of orbitals often changes a share by 10 to 60% of itself, and typically moves a centre by 0.1 eV, or by 0.3 for an early metal's d and 0.7 for a metal's p."}, "notes": ["Our DFT code projects the states on free atoms' orbitals, made orthogonal by Löwdin's method, and our own script averages over energy, so counts and shares are approximate.", "A shell's centre is the mean energy of the middle 80% of its filled states, over all its element's atoms, and its marks are the means around their 10% and 90% points. Its count includes its share of the bonds, so a formally empty shell has one too.", "Energies are from the Fermi level, and states are counted down to −12 eV, or −17 for Y 4d, Sn 5s and Sn 5p. A shell may have gaps between its marks, so its centre is a mean and needn't be a level. Weight in a distant band can pull a mark far out, and the centre too.", "Densities of states are of both spins, and are converged to about 5%, except beside narrow peaks and in dips. Those at the Fermi level are averaged over about 0.1 eV, so beside a steep edge they take in its tail.", "The rest of the states lies in shells that aren't named, such as most elements' outer s, or in no orbital, as between the atoms. Most metals' empty p shells aren't projected on, so their neighbours' counts and shares take in part of that weight.", "The d shell of Y is wide enough to take in part of the neighbours' states, so its weight in the filled states and at the Fermi level can be too high.", "These states are calculated without spin–orbit coupling, which would split Au 5d and Sn 5p."], "values": {"filled_shells": {"Y 4d": {"electrons_per_atom": 2.1, "centre_eV": -2.76, "lower_mark_eV": -6.4, "upper_mark_eV": -0.3}, "Au 5d": {"electrons_per_atom": 9.6, "centre_eV": -5.27, "lower_mark_eV": -6.1, "upper_mark_eV": -4.3}, "Sn 5s": {"electrons_per_atom": 1.5, "centre_eV": -7.5, "lower_mark_eV": -8.9, "upper_mark_eV": -3.2}, "Sn 5p": {"electrons_per_atom": 3.0, "centre_eV": -2.68, "lower_mark_eV": -5.8, "upper_mark_eV": -0.7}}, "states_at_the_fermi_level_per_eV_per_atom": 0.36, "mean_states_per_eV_per_atom_in_ranges_from_the_fermi_level": {"−1.5 to 0 eV": 0.51, "−0.3 to 0 eV": 0.48, "0 to 0.3 eV": 0.35, "0 to 1.5 eV": 0.56}, "shares_at_the_fermi_level_percent": {"Y 4d": 54, "Sn 5p": 16, "Au 5d": 5, "Sn 5s": 2, "the rest": 25}, "states_at_the_fermi_level_per_eV_per_atom_of_its_element": {"Y 4d": 0.48, "Au 5d": 0.041, "Sn 5s": 0.028, "Sn 5p": 0.28}}, "structure": {"cell": {"a": 7.86, "c": 3.794}, "sites": [["Y", "4g", 0.1703, 0.6703, 0], ["Au", "4h", 0.3727, 0.8727, 0.5], ["Sn", "2b", 0, 0, 0.5]], "relaxed_in": "r²SCAN", "starting_structure": "a calculated one from the Open Quantum Materials Database"}, "ground_state": {"method": "r²SCAN", "program": "our DFT code", "energy_above_hull_meV_per_atom": 40, "magnetic_order": "none"}, "notes_on_the_results": {"notes": ["Within 1.5 eV of the Fermi level the density of states, per eV and atom and averaged over about 0.1 eV, is highest (0.87) at +1.25 eV. Within 1.5 eV of the Fermi level it is lowest (0.35) at +0.10 eV."]}, "run_times": {"this_property": ["Our DFT code, r²SCAN single point with density of states (10 atoms, 225 k-points, 1,377-point k-mesh for the density of states): 49 s on 16 vCPUs (Intel Xeon)."]}}